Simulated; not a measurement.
{"formula": "Ga4SnSb2Te", "space_group": "I-42m", "property": "quasiparticle band gap", "method": {"name": "G₀W₀ from r²SCAN, without phonons or spin–orbit coupling, but for the values that name the coupling", "program": "dft", "known_error": "In our tests on 16 semiconductors with heavy atoms, none an oxide, G₀W₀ from r²SCAN missed the measured band gap by 0.2 eV on average without spin–orbit coupling, and by 0.13 with it."}, "notes": ["For the gap with spin–orbit coupling, each band edge is moved as the coupling moves it in r²SCAN.", "The DFT code gives the quasiparticle levels, and our own scripts extrapolate them in plane waves and k-points and interpolate them onto a denser mesh of k-points.", "The remaining notes are on the crystal's structure and ground state.", "The ground state's two gaps alone don't show whether spin–orbit coupling has inverted the bands."], "structure": {"cell": {"a": 6.131, "c": 12.32}, "sites": [["Ga", "8i", 0.2408, 0.2408, 0.1265], ["Sn", "2a", 0, 0, 0], ["Sb", "4d", 0, 0.5, 0.25], ["Te", "2b", 0, 0, 0.5]], "relaxed_in": "r²SCAN+rVV10", "starting_structure": "a calculated one from the Alexandria database"}, "values": {"band_gap_eV": 0.73, "gap_type": "direct", "valence_top_at": "Γ", "conduction_bottom_at": "Γ", "least_direct_gap_eV": 0.73, "numerical_error_eV": 0.06, "quasiparticle_weight_at_valence_top": 0.75, "quasiparticle_weight_at_conduction_bottom": 0.76, "gap_between_the_same_states_in_r²SCAN_eV": 0.46, "gap_between_the_same_states_with_bare_exchange_eV": 5.0, "band_gap_with_spin_orbit_eV": 0.54, "least_direct_gap_with_spin_orbit_eV": 0.54}, "ground_state": {"method": "r²SCAN+rVV10", "program": "dft", "energy_above_hull_meV_per_atom": 21, "band_gap_eV": 0.46, "band_gap_with_spin_orbit_eV": 0.26, "magnetic_order": "none"}, "notes_on_the_results": {"notes": ["G₀W₀ starts from r²SCAN without rVV10, whose gap on this structure is 0.46 eV.", "On 75 k-points, with the screening and the empty bands cut off at 100 eV, G₀W₀'s gap is an unconverged 0.87 eV. Extrapolating the mesh, from 32 and 75 points, changes that by +0.03 eV. Extrapolating the basis, by runs with harder PAW files and cutoffs of up to 260 eV on a coarser mesh, and by a remainder that is fitted to higher cutoffs in small cells, changes it by −0.17 eV. The numerical error is about ±0.06 eV, mostly from the basis.", "With the coupling, r²SCAN's least direct gap is 0.26 eV. Its bands are taken not to be inverted, since the states on the gap's two sides don't exchange their weights on the elements."]}, "run_times": {"this_property": ["G₀W₀@r²SCAN quasiparticle energies with their ground state, 4 runs (8 atoms): from 7 s (4 k-points, 582 bands, 100 eV screening cutoff) to 37 s (32 k-points, 582 bands, 100 eV screening cutoff) on 4 vCPUs (AMD EPYC), summing to 1.7 min.", "G₀W₀@r²SCAN quasiparticle energies with their ground state, 2 runs (8 atoms): 51 s (4 k-points, 2,286 bands, 260 eV screening cutoff) and 59 s (75 k-points, 582 bands, 100 eV screening cutoff) on 16 vCPUs.", "r²SCAN+rVV10 single point with band energies (8 atoms, 5×5×5 k-mesh, bands at 15 k-points): 19 s on 4 vCPUs (Intel Xeon Platinum 8175M).", "r²SCAN single point, 2 runs (8 atoms): 11 s (200 k-points) and 15 s (36 k-points) on 4 vCPUs.", "r²SCAN single point with band energies, 3 runs (8 atoms): from 5 s (75 k-points, bands at 7 k-points) to 15 s (5×5×5 k-mesh, bands at 61 k-points) on 4 vCPUs, summing to 32 s.", "r²SCAN+SOC single point with band energies, 2 runs (8 atoms, 75 k-points): 22 s (bands at 7 k-points) and 29 s (with a search for the band edges over many further k-points) on 4 vCPUs.", "Together these used 45 vCPU-minutes."]}}